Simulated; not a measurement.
{"formula": "Li7N2H", "space_group": "R-3m", "property": "effective masses", "method": {"name": "r²SCAN without spin–orbit coupling or phonons, as the bare bands' conductivity masses, averaged over each edge's carriers at 300 K", "program": "The DFT code and BoltzTraP2 26.3.1", "known_error": "In our tests against HSE06 with spin–orbit coupling, r²SCAN's mean masses were 8% off for the electrons of 12 semiconductors and 13% off for the holes of nine, which were mostly too light."}, "notes": ["A carrier's mass is the harmonic mean over directions.", "The distance to the next band is the least at one k-point, among the states within 0.1 eV of the edge.", "Values are capped at 50 mₑ. A heavier mass is only rough, and the interpolation's noise can make it far too light.", "Coordinates of k are in the reciprocal axes of the conventional cell.", "The remaining notes are on the crystal's structure and ground state.", "The gap in r²SCAN is typically 20 to 30% too narrow, by our tests."], "values": {"electron_mass_mₑ": 0.46, "electron_masses_by_direction_mₑ": {"in the ab plane": 0.44, "along c": 0.51}, "electron_density_of_states_mass_mₑ": 1.1, "effective_density_of_conduction_states_at_300_K_per_cm3": 2.7e+19, "conduction_bottom_at": "zone-boundary point k = (0, 0.5, 1)", "distance_to_the_next_conduction_band_eV": 1.62, "hole_mass_mₑ": 1.6, "hole_masses_by_direction_mₑ": {"in the ab plane": 1.1, "along c": "over 50"}, "hole_density_of_states_mass_mₑ": 4.3, "effective_density_of_valence_states_at_300_K_per_cm3": 2.2e+20, "valence_top_at": "zone-boundary point k = (0, 0, 1.5)", "distance_to_the_next_valence_band_eV": 0.0}, "structure": {"cell": {"a": 3.541, "c": 29.356}, "sites": [["Li", "3a", 0, 0, 0], ["Li", "6c", 0, 0, 0.1302], ["Li", "6c", 0, 0, 0.2757], ["Li", "6c", 0, 0, 0.4075], ["N", "6c", 0, 0, 0.0657], ["H", "3b", 0, 0, 0.5]], "relaxed_in": "r²SCAN", "starting_structure": "a calculated one from the Alexandria database"}, "ground_state": {"method": "r²SCAN", "program": "dft", "energy_above_hull_meV_per_atom": 35, "magnetic_order": "none"}, "notes_on_the_results": {"notes": ["Holes, whose edge lies at the zone-boundary point k = (0, 0, 1.5): 1.05 mₑ in the ab plane and 740 along c, with a harmonic mean of 1.57. Their density-of-states mass, with all bands and valleys, is 4.28 mₑ. Two bands meet at the edge, to within 5 meV."]}, "run_times": {"this_property": ["r²SCAN single point with band energies, 3 runs (10 atoms, 100 k-points): from 5 s (bands at 65 k-points) to 7 s (bands at 190 k-points) on 4 vCPUs, summing to 18 s.", "r²SCAN single point with band energies, 3 runs (10 atoms, 100 k-points): from 4 s to 7 s (both of those: bands at 320 k-points) on 16 vCPUs (Intel Xeon), summing to 16 s.", "BoltzTraP2, band interpolation and Boltzmann transport (10 atoms, 5 bands, 540 irreducible k-points): 44 s on 4 vCPUs (AMD EPYC).", "Together these used 8.4 vCPU-minutes."]}}